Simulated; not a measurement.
{"material": "amorphous Si₀.₉Mg₀.₁O₁.₉ on GaSb", "family": "amorphous insulators on silicon, germanium and other cubic channels", "design": {"channel": "GaSb", "host": "Si", "guest": "Mg", "share": 0.1, "nitrogen": 0}, "what": "one periodic stack of amorphous Si₀.₉Mg₀.₁O₁.₉ and GaSb(001), with two interfaces", "formula": "Ga48Mg6O126Sb40Si54", "method": "A stack is periodic, with two abrupt interfaces on GaSb(001), and has no native oxide, interlayer, hydrogen or fixed charge. Both of the channel's faces end in Ga. The insulator has just enough extra anions to take the electrons of the faces' cut bonds. The insulator was melted and quenched between the faces by the learned potential PET-MAD, with every mass set to 25 u, under restraints that keep the channel whole, its back bonds free of anions, the anions apart and the film unpolarised. Then r²SCAN relaxed it for up to about eight steps at one k-point, with the channel's inner planes held, and lined up the two sides by the potentials at their atoms. The insulator's edges are medians over 6 cells of the glass alone, which PET-MAD quenched and r²SCAN relaxed. They are from PBE0 with 1/ε∞ of exact exchange, in one snapshot of PET-MAD's zero-point and 300 K vibrations. The channel's edges are HSE06's at r²SCAN's lattice, with the valence edge raised as spin–orbit coupling raises r²SCAN's. The code is our DFT code, but for the channel's lattice and spin–orbit shift and the glass's ε∞, which are VASP's.", "check_against_measurements": {"summary": "This method failed its check, against internal photoemission from one group on 12 channels and photoemission from seven groups on silicon. Between channels, a change in the insulator's conduction edge over the channel's valence edge was 0.68 eV off (root mean square), where 0.5 was allowed and predicting no change gives 0.70. A change of insulator was 0.69 eV off for electrons, against 0.64, and 0.87 for holes, against 0.92. Without silica, both were about twice as far off as predicting no change. Against internal photoemission, the conduction edges of insulators other than silica lay 0.5 eV too low on silicon, on average, and 0.5 eV too high on germanium. Barriers for holes were 0.7 eV too high on average, and Al₂O₃'s and HfO₂'s on silicon 0.9 to 2.3 eV too high. Nine of the alloy channels weren't compared, SiGe among them. The channel's gap, which the barrier for electrons subtracts, is unchecked, as are the density, the permittivity and the bonds.", "properties": {}}, "caveats": ["The potential feels no long-range field, and it sets where the ions near the interface end up, and so the interface's dipole. Melting eight pairs again in r²SCAN moved their mean barriers by up to 0.7 eV, and the standard errors leave that out.", "A stack has a gap if r²SCAN gives it over 0.3 eV at its one k-point. The others are averaged in, and the mean is unsound if they are the majority.", "By our own rule, a cell is partly crystallised if its cations' strongest Bragg peak is over half a perfect crystal's. Glassy ones have 0.15 to 0.4 of it, and some lie between.", "The hybrid's gaps of these glasses can miss those of real films by about 2 eV either way. Silica's is 9.9 eV against a measured 8.9 (Afanas'ev and Stesmans, 2000)."], "this_stack": {"electron_barrier_ev": 3.441, "hole_barrier_ev": 4.909, "r2scan_gap_at_one_k_point_ev": 0.924}, "mean_of_all_stacks": {"electron_barrier_ev": 3.523, "hole_barrier_ev": 4.829, "percent_with_a_gap": 90.0}, "partly_crystallised": false, "strongest_bragg_peak_of_the_cations": 0.185, "mean_atom_of_the_channel_faces": {"bonds_to_insulator_anions": 1.812, "bonds_to_insulator_cations": 0.125, "bonds_along_the_face": 0.0, "share_with_under_four_bonds": 0.188}, "largest_force_left_ev_angstrom": 0.082, "quench_ps": 13.8, "structure_from_learned_potential": {"lattice_angstrom": [[12.272, 0.0, 0.0], [0.0, 12.272, 0.0], [0.0, 0.0, 35.529]], "sites_fractional": [["Ga", 0.9684, 0.9721, 0.4221], ["Ga", 0.2874, 0.2515, 0.4395], ["Ga", 0.9643, 0.4753, 0.4165], ["Ga", 0.2612, 0.7291, 0.4277], ["Ga", 0.5755, 0.0204, 0.4426], ["Ga", 0.7683, 0.2735, 0.4373], ["Ga", 0.4572, 0.4543, 0.4224], ["Ga", 0.7822, 0.7486, 0.4232], ["Sb", 0.129, 0.3551, 0.3926], ["Sb", 0.3969, 0.112, 0.3968], ["Sb", 0.1305, 0.8684, 0.3904], ["Sb", 0.3759, 0.6139, 0.3829], ["Sb", 0.6286, 0.3695, 0.39], ["Sb", 0.8631, 0.1289, 0.3853], ["Sb", 0.6324, 0.872, 0.3903], ["Sb", 0.8878, 0.6305, 0.3758], ["Ga", 0.9988, 0.2467, 0.3452], ["Ga", 0.2568, 0.0019, 0.3493], ["Ga", 0.0159, 0.764, 0.3409], ["Ga", 0.2388, 0.4889, 0.3454], ["Ga", 0.4981, 0.2431, 0.3475], ["Ga", 0.7444, 0.998, 0.344], ["Ga", 0.5029, 0.7517, 0.3454], ["Ga", 0.7453, 0.4967, 0.3442], ["Sb", 0.125, 0.125, 0.3022], ["Sb", 0.375, 0.375, 0.3022], ["Sb", 0.125, 0.625, 0.3022], ["Sb", 0.375, 0.875, 0.3022], ["Sb", 0.625, 0.125, 0.3022], ["Sb", 0.875, 0.375, 0.3022], ["Sb", 0.625, 0.625, 0.3022], ["Sb", 0.875, 0.875, 0.3022], ["Ga", 0.0, 0.0, 0.2591], ["Ga", 0.25, 0.25, 0.2591], ["Ga", 0.0, 0.5, 0.2591], ["Ga", 0.25, 0.75, 0.2591], ["Ga", 0.5, 0.0, 0.2591], ["Ga", 0.75, 0.25, 0.2591], ["Ga", 0.5, 0.5, 0.2591], ["Ga", 0.75, 0.75, 0.2591], ["Sb", 0.125, 0.375, 0.2159], ["Sb", 0.375, 0.125, 0.2159], ["Sb", 0.125, 0.875, 0.2159], ["Sb", 0.375, 0.625, 0.2159], ["Sb", 0.625, 0.375, 0.2159], ["Sb", 0.875, 0.125, 0.2159], ["Sb", 0.625, 0.875, 0.2159], ["Sb", 0.875, 0.625, 0.2159], ["Ga", 0.0, 0.25, 0.1727], ["Ga", 0.25, 0.0, 0.1727], ["Ga", 0.0, 0.75, 0.1727], ["Ga", 0.25, 0.5, 0.1727], ["Ga", 0.5, 0.25, 0.1727], ["Ga", 0.75, 0.0, 0.1727], ["Ga", 0.5, 0.75, 0.1727], ["Ga", 0.75, 0.5, 0.1727], ["Sb", 0.125, 0.125, 0.1295], ["Sb", 0.375, 0.375, 0.1295], ["Sb", 0.125, 0.625, 0.1295], ["Sb", 0.375, 0.875, 0.1295], ["Sb", 0.625, 0.125, 0.1295], ["Sb", 0.875, 0.375, 0.1295], ["Sb", 0.625, 0.625, 0.1295], ["Sb", 0.875, 0.875, 0.1295], ["Ga", 0.0025, 0.9982, 0.0845], ["Ga", 0.2494, 0.2504, 0.0842], ["Ga", 0.9939, 0.5036, 0.0855], ["Ga", 0.2535, 0.7513, 0.0847], ["Ga", 0.4913, 0.0045, 0.0832], ["Ga", 0.7585, 0.2486, 0.0848], ["Ga", 0.4927, 0.5098, 0.0871], ["Ga", 0.7503, 0.7513, 0.0882], ["Sb", 0.1423, 0.4033, 0.0445], ["Sb", 0.3503, 0.1164, 0.0359], ["Sb", 0.107, 0.847, 0.0412], ["Sb", 0.3901, 0.6436, 0.0391], ["Sb", 0.6162, 0.3803, 0.0484], ["Sb", 0.911, 0.1506, 0.0411], ["Sb", 0.6426, 0.8871, 0.0468], ["Sb", 0.854, 0.6187, 0.0424], ["Ga", 0.0495, 0.2912, 0.9922], ["Ga", 0.1535, 0.013, 0.9953], ["Ga", 0.9827, 0.7054, 0.9923], ["Ga", 0.2834, 0.5036, 0.996], ["Ga", 0.4627, 0.2849, 0.0092], ["Ga", 0.7625, 0.0327, 0.0089], ["Ga", 0.5499, 0.7518, 0.9992], ["Ga", 0.7, 0.5191, 0.9986], ["O", 0.079, 0.6442, 0.6764], ["Si", 0.3498, 0.8777, 0.8679], ["Si", 0.9947, 0.4878, 0.9372], ["Si", 0.7789, 0.5237, 0.4758], ["Si", 0.3046, 0.8916, 0.4805], ["O", 0.5678, 0.5546, 0.5491], ["O", 0.4902, 0.5163, 0.9216], ["Si", 0.9673, 0.2054, 0.7304], ["Si", 0.7707, 0.2345, 0.8964], ["O", 0.2026, 0.2677, 0.5447], ["O", 0.0448, 0.1085, 0.71], ["Si", 0.0017, 0.7381, 0.823], ["Si", 0.5117, 0.6658, 0.5352], ["Si", 0.0119, 0.1876, 0.865], ["O", 0.7503, 0.2168, 0.941], ["O", 0.2781, 0.8016, 0.5163], ["Si", 0.785, 0.8183, 0.8113], ["O", 0.8451, 0.368, 0.641], ["O", 0.1075, 0.2027, 0.8952], ["O", 0.5104, 0.1907, 0.6688], ["O", 0.429, 0.8563, 0.6887], ["O", 0.5949, 0.7374, 0.5095], ["Mg", 0.8554, 0.3353, 0.5435], ["O", 0.1621, 0.6443, 0.6091], ["O", 0.6047, 0.1515, 0.7391], ["Si", 0.6154, 0.6777, 0.6591], ["Si", 0.006, 0.8794, 0.6039], ["Si", 0.1156, 0.208, 0.7877], ["Si", 0.2214, 0.493, 0.9085], ["O", 0.8698, 0.2106, 0.5856], ["O", 0.4486, 0.1673, 0.7947], ["O", 0.026, 0.8559, 0.8429], ["O", 0.2608, 0.5614, 0.8705], ["Si", 0.6354, 0.1872, 0.962], ["Si", 0.7292, 0.1553, 0.5006], ["O", 0.7217, 0.3982, 0.559], ["O", 0.8627, 0.528, 0.5114], ["Si", 0.5808, 0.6057, 0.9246], ["Si", 0.8189, 0.7175, 0.6104], ["O", 0.2238, 0.5975, 0.5414], ["O", 0.4481, 0.8165, 0.7719], ["Si", 0.5375, 0.2288, 0.5503], ["O", 0.8956, 0.2238, 0.8816], ["Si", 0.5172, 0.0937, 0.768], ["O", 0.779, 0.844, 0.5142], ["O", 0.6529, 0.8097, 0.8133], ["Si", 0.3761, 0.038, 0.5374], ["O", 0.532, 0.8848, 0.6249], ["O", 0.6594, 0.1436, 0.0034], ["Si", 0.5338, 0.8652, 0.8048], ["Si", 0.9159, 0.6246, 0.5375], ["Si", 0.529, 0.8474, 0.9191], ["O", 0.5955, 0.0011, 0.6828], ["Si", 0.9587, 0.061, 0.4998], ["O", 0.6141, 0.6307, 0.9715], ["O", 0.8775, 0.1489, 0.7561], ["O", 0.5263, 0.4304, 0.7194], ["O", 0.7896, 0.2708, 0.49], ["O", 0.1853, 0.9383, 0.4748], ["O", 0.3591, 0.8326, 0.4447], ["O", 0.8234, 0.9856, 0.9653], ["O", 0.2226, 0.6471, 0.4684], ["Si", 0.9483, 0.6341, 0.6814], ["O", 0.925, 0.2982, 0.7023], ["Si", 0.3819, 0.7271, 0.6836], ["O", 0.8283, 0.6662, 0.5682], ["Si", 0.207, 0.2396, 0.9227], ["O", 0.5288, 0.2387, 0.5956], ["Si", 0.8237, 0.2421, 0.6289], ["O", 0.2441, 0.224, 0.7838], ["O", 0.6701, 0.1358, 0.4587], ["Si", 0.9413, 0.9435, 0.8604], ["O", 0.9863, 0.9272, 0.7441], ["Si", 0.2316, 0.6637, 0.8425], ["Si", 0.6252, 0.4426, 0.5342], ["O", 0.4786, 0.6698, 0.6587], ["O", 0.0117, 0.7399, 0.7772], ["O", 0.8829, 0.8487, 0.4482], ["O", 0.218, 0.1833, 0.4771], ["O", 0.6884, 0.7038, 0.6212], ["O", 0.2616, 0.5476, 0.947], ["O", 0.4014, 0.8767, 0.9094], ["Si", 0.935, 0.9348, 0.9499], ["Si", 0.8948, 0.8318, 0.4949], ["Si", 0.0916, 0.0133, 0.7374], ["O", 0.6465, 0.1635, 0.5355], ["Si", 0.6187, 0.4431, 0.6896], ["O", 0.1557, 0.4365, 0.5872], ["Si", 0.8562, 0.3976, 0.6864], ["O", 0.3948, 0.9782, 0.4969], ["Si", 0.3537, 0.2553, 0.8071], ["O", 0.1651, 0.2277, 0.9655], ["Mg", 0.1364, 0.9035, 0.5274], ["O", 0.3541, 0.6904, 0.7265], ["Si", 0.141, 0.5627, 0.5747], ["O", 0.8403, 0.4384, 0.4446], ["Si", 0.1047, 0.3241, 0.5695], ["O", 0.5848, 0.3842, 0.6492], ["O", 0.5399, 0.2801, 0.9615], ["O", 0.0523, 0.1207, 0.5239], ["O", 0.8772, 0.8375, 0.6087], ["O", 0.5813, 0.0889, 0.9381], ["O", 0.2986, 0.9991, 0.8612], ["O", 0.7349, 0.3926, 0.7036], ["O", 0.3959, 0.3731, 0.8005], ["O", 0.9487, 0.8077, 0.9586], ["O", 0.9146, 0.5134, 0.6949], ["Si", 0.7646, 0.4674, 0.9151], ["O", 0.0981, 0.6585, 0.8368], ["O", 0.9179, 0.939, 0.9035], ["Si", 0.5501, 0.8856, 0.6695], ["O", 0.5519, 0.7234, 0.9062], ["O", 0.455, 0.8616, 0.8403], ["Si", 0.2805, 0.6672, 0.5089], ["O", 0.816, 0.8277, 0.7669], ["O", 0.436, 0.1541, 0.5365], ["O", 0.4739, 0.7458, 0.5699], ["O", 0.2696, 0.7385, 0.6613], ["O", 0.0054, 0.3502, 0.543], ["O", 0.0454, 0.0057, 0.96], ["O", 0.2023, 0.9542, 0.7291], ["O", 0.9852, 0.0635, 0.848], ["Si", 0.3957, 0.6865, 0.7715], ["O", 0.057, 0.2749, 0.755], ["O", 0.7398, 0.4399, 0.9586], ["O", 0.4848, 0.0974, 0.8734], ["O", 0.9772, 0.9296, 0.5069], ["O", 0.4899, 0.605, 0.7789], ["O", 0.023, 0.5857, 0.9658], ["O", 0.3235, 0.2161, 0.8496], ["Si", 0.5411, 0.1072, 0.7015], ["O", 0.7374, 0.3605, 0.8884], ["O", 0.4119, 0.9577, 0.571], ["O", 0.4411, 0.0558, 0.7298], ["O", 0.6076, 0.9299, 0.8937], ["O", 0.9492, 0.7179, 0.5063], ["O", 0.9118, 0.1572, 0.6473], ["O", 0.759, 0.6411, 0.4575], ["O", 0.0784, 0.2263, 0.601], ["O", 0.9795, 0.0827, 0.4562], ["O", 0.0918, 0.4796, 0.9056], ["Si", 0.6483, 0.8573, 0.515], ["O", 0.5387, 0.8571, 0.9636], ["O", 0.8893, 0.5066, 0.9103], ["O", 0.8664, 0.7251, 0.8296], ["O", 0.9793, 0.3712, 0.9576], ["O", 0.8317, 0.0776, 0.5119], ["O", 0.0023, 0.015, 0.6017], ["O", 0.2434, 0.0559, 0.5395], ["O", 0.3705, 0.3845, 0.9871], ["O", 0.5318, 0.3466, 0.53], ["Si", 0.9349, 0.8041, 0.7474], ["Mg", 0.9202, 0.0409, 0.7899], ["O", 0.562, 0.9865, 0.7889], ["O", 0.6324, 0.791, 0.683], ["O", 0.6906, 0.5697, 0.9023], ["O", 0.409, 0.6347, 0.5085], ["O", 0.2923, 0.67, 0.8008], ["O", 0.7003, 0.2046, 0.6361], ["Mg", 0.3504, 0.9217, 0.733], ["O", 0.6648, 0.4708, 0.4898], ["O", 0.6142, 0.9021, 0.5564], ["O", 0.0579, 0.2436, 0.827], ["Si", 0.9788, 0.1428, 0.6078], ["O", 0.8874, 0.6499, 0.6414], ["Mg", 0.4323, 0.384, 0.9368], ["O", 0.0197, 0.579, 0.5584], ["Si", 0.3544, 0.1135, 0.8757], ["Si", 0.1802, 0.1621, 0.5194], ["Si", 0.5799, 0.259, 0.6369], ["O", 0.2665, 0.3608, 0.9112], ["Si", 0.1462, 0.7172, 0.6462], ["O", 0.2628, 0.7814, 0.8613], ["Mg", 0.4844, 0.455, 0.7689], ["O", 0.6132, 0.9398, 0.4828], ["O", 0.369, 0.3719, 0.4488], ["Si", 0.5968, 0.0624, 0.8945], ["O", 0.0643, 0.8364, 0.5673], ["O", 0.0885, 0.075, 0.7802], ["Si", 0.5075, 0.8702, 0.5809], ["O", 0.3071, 0.152, 0.9166], ["O", 0.0783, 0.8301, 0.6395], ["O", 0.915, 0.7329, 0.7102], ["O", 0.6557, 0.5678, 0.6778], ["O", 0.835, 0.9348, 0.8298], ["O", 0.6954, 0.1375, 0.8764]]}, "structure_after_r2scan": {"lattice_angstrom": [[12.272, 0.0, 0.0], [0.0, 12.272, 0.0], [0.0, 0.0, 35.529]], "sites_fractional": [["Ga", 0.9627, 0.9719, 0.4237], ["Ga", 0.2768, 0.2532, 0.4416], ["Ga", 0.9591, 0.4755, 0.4202], ["Ga", 0.2542, 0.7305, 0.4281], ["Ga", 0.563, 0.0187, 0.4421], ["Ga", 0.7534, 0.2598, 0.4375], ["Ga", 0.4511, 0.4525, 0.4246], ["Ga", 0.7765, 0.7463, 0.4241], ["Sb", 0.1233, 0.3566, 0.3946], ["Sb", 0.3916, 0.1155, 0.3983], ["Sb", 0.125, 0.869, 0.3915], ["Sb", 0.3733, 0.6135, 0.3847], ["Sb", 0.6244, 0.3716, 0.3916], ["Sb", 0.8604, 0.1275, 0.386], ["Sb", 0.6295, 0.8716, 0.391], ["Sb", 0.8865, 0.6292, 0.3776], ["Ga", 0.9978, 0.2466, 0.3456], ["Ga", 0.255, 0.0008, 0.3497], ["Ga", 0.0141, 0.7622, 0.3414], ["Ga", 0.2372, 0.4887, 0.346], ["Ga", 0.4975, 0.2427, 0.3479], ["Ga", 0.7424, 0.9959, 0.3441], ["Ga", 0.5011, 0.75, 0.3459], ["Ga", 0.7448, 0.4962, 0.3447], ["Sb", 0.125, 0.125, 0.3022], ["Sb", 0.375, 0.375, 0.3022], ["Sb", 0.125, 0.625, 0.3022], ["Sb", 0.375, 0.875, 0.3022], ["Sb", 0.625, 0.125, 0.3022], ["Sb", 0.875, 0.375, 0.3022], ["Sb", 0.625, 0.625, 0.3022], ["Sb", 0.875, 0.875, 0.3022], ["Ga", 0.0, 0.0, 0.2591], ["Ga", 0.25, 0.25, 0.2591], ["Ga", 0.0, 0.5, 0.2591], ["Ga", 0.25, 0.75, 0.2591], ["Ga", 0.5, 0.0, 0.2591], ["Ga", 0.75, 0.25, 0.2591], ["Ga", 0.5, 0.5, 0.2591], ["Ga", 0.75, 0.75, 0.2591], ["Sb", 0.125, 0.375, 0.2159], ["Sb", 0.375, 0.125, 0.2159], ["Sb", 0.125, 0.875, 0.2159], ["Sb", 0.375, 0.625, 0.2159], ["Sb", 0.625, 0.375, 0.2159], ["Sb", 0.875, 0.125, 0.2159], ["Sb", 0.625, 0.875, 0.2159], ["Sb", 0.875, 0.625, 0.2159], ["Ga", 0.0, 0.25, 0.1727], ["Ga", 0.25, 0.0, 0.1727], ["Ga", 0.0, 0.75, 0.1727], ["Ga", 0.25, 0.5, 0.1727], ["Ga", 0.5, 0.25, 0.1727], ["Ga", 0.75, 0.0, 0.1727], ["Ga", 0.5, 0.75, 0.1727], ["Ga", 0.75, 0.5, 0.1727], ["Sb", 0.125, 0.125, 0.1295], ["Sb", 0.375, 0.375, 0.1295], ["Sb", 0.125, 0.625, 0.1295], ["Sb", 0.375, 0.875, 0.1295], ["Sb", 0.625, 0.125, 0.1295], ["Sb", 0.875, 0.375, 0.1295], ["Sb", 0.625, 0.625, 0.1295], ["Sb", 0.875, 0.875, 0.1295], ["Ga", 0.0039, 0.9972, 0.0852], ["Ga", 0.2485, 0.2501, 0.0845], ["Ga", 0.9939, 0.5038, 0.0853], ["Ga", 0.2539, 0.7506, 0.0847], ["Ga", 0.491, 0.003, 0.0837], ["Ga", 0.7596, 0.2471, 0.0853], ["Ga", 0.494, 0.5083, 0.0875], ["Ga", 0.7508, 0.7504, 0.0887], ["Sb", 0.1408, 0.4006, 0.0443], ["Sb", 0.348, 0.1128, 0.0363], ["Sb", 0.1023, 0.841, 0.0415], ["Sb", 0.3894, 0.6395, 0.0394], ["Sb", 0.616, 0.3751, 0.0491], ["Sb", 0.9127, 0.1494, 0.0418], ["Sb", 0.6402, 0.8841, 0.0477], ["Sb", 0.8516, 0.617, 0.042], ["Ga", 0.0473, 0.2835, 0.9933], ["Ga", 0.1516, 0.0064, 0.9969], ["Ga", 0.9788, 0.6998, 0.9906], ["Ga", 0.285, 0.4967, 0.997], ["Ga", 0.4632, 0.2779, 0.0105], ["Ga", 0.765, 0.0259, 0.0121], ["Ga", 0.5497, 0.7445, 0.001], ["Ga", 0.6989, 0.5119, 0.9998], ["O", 0.0716, 0.6412, 0.6764], ["Si", 0.3481, 0.8729, 0.8697], ["Si", 0.9912, 0.4773, 0.9375], ["Si", 0.7689, 0.5261, 0.4775], ["Si", 0.2904, 0.8913, 0.4832], ["O", 0.555, 0.5553, 0.5506], ["O", 0.4866, 0.507, 0.9241], ["Si", 0.9678, 0.2102, 0.732], ["Si", 0.7716, 0.2246, 0.8984], ["O", 0.1882, 0.2686, 0.5466], ["O", 0.0421, 0.1118, 0.7113], ["Si", 0.9971, 0.7374, 0.8246], ["Si", 0.4964, 0.6652, 0.5364], ["Si", 0.0127, 0.1832, 0.8661], ["O", 0.7537, 0.2059, 0.9431], ["O", 0.2623, 0.7994, 0.5185], ["Si", 0.7811, 0.8175, 0.812], ["O", 0.8377, 0.3693, 0.643], ["O", 0.1082, 0.1948, 0.8966], ["O", 0.5015, 0.1929, 0.6711], ["O", 0.4188, 0.8575, 0.6897], ["O", 0.5769, 0.7379, 0.5103], ["Mg", 0.8411, 0.3427, 0.5416], ["O", 0.1562, 0.6465, 0.6093], ["O", 0.6047, 0.1465, 0.7397], ["Si", 0.6046, 0.6762, 0.6624], ["Si", 0.9925, 0.8804, 0.6064], ["Si", 0.1176, 0.2063, 0.7891], ["Si", 0.2189, 0.4885, 0.9098], ["O", 0.8578, 0.2108, 0.5873], ["O", 0.4571, 0.1796, 0.7958], ["O", 0.0202, 0.8514, 0.8471], ["O", 0.2565, 0.5596, 0.872], ["Si", 0.6377, 0.1781, 0.9641], ["Si", 0.7165, 0.1556, 0.5023], ["O", 0.7065, 0.397, 0.5607], ["O", 0.8472, 0.5291, 0.5151], ["Si", 0.5775, 0.5964, 0.9263], ["Si", 0.8067, 0.7192, 0.6129], ["O", 0.201, 0.5953, 0.5404], ["O", 0.4405, 0.8195, 0.7732], ["Si", 0.5244, 0.231, 0.5521], ["O", 0.8965, 0.2189, 0.8831], ["Si", 0.5155, 0.0963, 0.7694], ["O", 0.7626, 0.8434, 0.5139], ["O", 0.6488, 0.8111, 0.8137], ["Si", 0.361, 0.0388, 0.5406], ["O", 0.523, 0.8821, 0.6259], ["O", 0.6616, 0.1371, 0.0058], ["Si", 0.5284, 0.8649, 0.8059], ["Si", 0.9005, 0.6268, 0.5403], ["Si", 0.5272, 0.8379, 0.9206], ["O", 0.5849, 0.0002, 0.6837], ["Si", 0.9445, 0.0606, 0.5022], ["O", 0.6121, 0.6223, 0.9728], ["O", 0.8794, 0.1556, 0.7587], ["O", 0.525, 0.4245, 0.7248], ["O", 0.7776, 0.27, 0.4909], ["O", 0.1709, 0.9381, 0.4779], ["O", 0.3485, 0.8328, 0.4483], ["O", 0.8239, 0.964, 0.9704], ["O", 0.2107, 0.6482, 0.4685], ["Si", 0.9413, 0.6346, 0.6824], ["O", 0.9252, 0.3044, 0.7047], ["Si", 0.371, 0.7285, 0.6849], ["O", 0.8123, 0.671, 0.5705], ["Si", 0.2065, 0.2342, 0.9243], ["O", 0.5195, 0.2436, 0.5977], ["Si", 0.8133, 0.2443, 0.6303], ["O", 0.2472, 0.2185, 0.7867], ["O", 0.6606, 0.1336, 0.4601], ["Si", 0.9363, 0.9426, 0.8622], ["O", 0.9809, 0.9307, 0.7453], ["Si", 0.2266, 0.6618, 0.8442], ["Si", 0.6121, 0.4435, 0.5352], ["O", 0.4681, 0.6685, 0.6614], ["O", 0.0095, 0.7466, 0.7791], ["O", 0.8761, 0.8479, 0.4498], ["O", 0.2083, 0.1828, 0.4795], ["O", 0.6779, 0.7027, 0.6249], ["O", 0.2571, 0.5424, 0.9486], ["O", 0.4002, 0.8699, 0.9112], ["Si", 0.9362, 0.9293, 0.9511], ["Si", 0.8806, 0.8317, 0.4962], ["Si", 0.0874, 0.0148, 0.7381], ["O", 0.632, 0.1649, 0.5367], ["Si", 0.6124, 0.4417, 0.6934], ["O", 0.141, 0.438, 0.5894], ["Si", 0.8506, 0.3988, 0.6881], ["O", 0.379, 0.9777, 0.5006], ["Si", 0.355, 0.2568, 0.8099], ["O", 0.1654, 0.2224, 0.967], ["Mg", 0.1199, 0.8996, 0.5291], ["O", 0.344, 0.6938, 0.7283], ["Si", 0.1257, 0.5634, 0.5759], ["O", 0.8352, 0.4437, 0.4478], ["Si", 0.0908, 0.3255, 0.5711], ["O", 0.5746, 0.3865, 0.653], ["O", 0.5419, 0.2706, 0.963], ["O", 0.0386, 0.1213, 0.5261], ["O", 0.8639, 0.8399, 0.6127], ["O", 0.5857, 0.0776, 0.9407], ["O", 0.2992, 0.9956, 0.8634], ["O", 0.7302, 0.3917, 0.706], ["O", 0.3877, 0.3789, 0.8056], ["O", 0.9639, 0.8018, 0.9551], ["O", 0.9059, 0.5158, 0.6971], ["Si", 0.7615, 0.4572, 0.9164], ["O", 0.0931, 0.6569, 0.8382], ["O", 0.911, 0.9456, 0.9054], ["Si", 0.5402, 0.8846, 0.6703], ["O", 0.5478, 0.7137, 0.9077], ["O", 0.4523, 0.8547, 0.842], ["Si", 0.2644, 0.6659, 0.5095], ["O", 0.8126, 0.8286, 0.7678], ["O", 0.4217, 0.1546, 0.5408], ["O", 0.4607, 0.7444, 0.5718], ["O", 0.2588, 0.74, 0.6629], ["O", 0.9913, 0.3529, 0.545], ["O", 0.0414, 0.006, 0.9625], ["O", 0.1968, 0.9536, 0.7299], ["O", 0.9841, 0.0602, 0.8486], ["Si", 0.3883, 0.6891, 0.7727], ["O", 0.0615, 0.2756, 0.7565], ["O", 0.74, 0.4313, 0.9602], ["O", 0.4868, 0.0903, 0.8765], ["O", 0.9611, 0.9294, 0.5102], ["O", 0.4842, 0.6098, 0.7805], ["O", 0.0143, 0.573, 0.9675], ["O", 0.3297, 0.2124, 0.852], ["Si", 0.5348, 0.1073, 0.7027], ["O", 0.7327, 0.349, 0.8905], ["O", 0.3974, 0.9573, 0.5741], ["O", 0.4351, 0.0596, 0.7323], ["O", 0.6074, 0.9197, 0.8955], ["O", 0.9357, 0.719, 0.5092], ["O", 0.9011, 0.1601, 0.6494], ["O", 0.7497, 0.6453, 0.4606], ["O", 0.0653, 0.2286, 0.6031], ["O", 0.9651, 0.0809, 0.4588], ["O", 0.0896, 0.4736, 0.9065], ["Si", 0.6318, 0.8573, 0.5151], ["O", 0.5388, 0.8482, 0.965], ["O", 0.8859, 0.4955, 0.9105], ["O", 0.8615, 0.7233, 0.8302], ["O", 0.9783, 0.3596, 0.9573], ["O", 0.818, 0.0783, 0.5148], ["O", 0.9907, 0.016, 0.6046], ["O", 0.2288, 0.0579, 0.5431], ["O", 0.3713, 0.3772, 0.9882], ["O", 0.5176, 0.3481, 0.5315], ["Si", 0.9317, 0.8067, 0.7485], ["Mg", 0.918, 0.0428, 0.7912], ["O", 0.5533, 0.9887, 0.7918], ["O", 0.6202, 0.7905, 0.686], ["O", 0.6866, 0.559, 0.9038], ["O", 0.392, 0.6315, 0.5113], ["O", 0.2868, 0.6706, 0.8025], ["O", 0.6904, 0.2085, 0.639], ["Mg", 0.345, 0.9239, 0.7342], ["O", 0.6543, 0.4722, 0.4913], ["O", 0.5995, 0.9014, 0.557], ["O", 0.0595, 0.2405, 0.8285], ["Si", 0.9662, 0.1442, 0.6094], ["O", 0.8777, 0.6507, 0.6431], ["Mg", 0.4321, 0.3718, 0.9377], ["O", 0.0007, 0.5818, 0.5637], ["Si", 0.3568, 0.1089, 0.878], ["Si", 0.167, 0.1622, 0.5214], ["Si", 0.5698, 0.2625, 0.6389], ["O", 0.2644, 0.3559, 0.9128], ["Si", 0.1369, 0.7174, 0.6465], ["O", 0.2584, 0.7786, 0.8636], ["Mg", 0.478, 0.4583, 0.7731], ["O", 0.5957, 0.9415, 0.4837], ["O", 0.3632, 0.37, 0.4512], ["Si", 0.5987, 0.0521, 0.8969], ["O", 0.0486, 0.8352, 0.57], ["O", 0.0878, 0.0745, 0.7811], ["Si", 0.4941, 0.8694, 0.5819], ["O", 0.3085, 0.1481, 0.9186], ["O", 0.0671, 0.8301, 0.6417], ["O", 0.9134, 0.7341, 0.7117], ["O", 0.6444, 0.5688, 0.6829], ["O", 0.8316, 0.9332, 0.8312], ["O", 0.6982, 0.126, 0.8788]]}, "definitions": "The barrier for holes is the channel's valence edge less the insulator's, and that for electrons is the insulator's conduction edge less the channel's. By our own rule, the glass's valence edge passes over one filled level for every 20 anions, which in oxides usually puts it 0.2 to 0.7 eV under the highest, and with nitrogen can put it further. Its conduction edge passes over up to as many empty levels that are spread over fewer than ten atoms.", "run_times": ["r²SCAN and HSE06 on the channel's crystal in our DFT code (8 atoms): 64 s on 16 vCPUs (AMD EPYC).", "melt, quench and vibrations of the glass with PET-MAD, 6 runs (116 atoms): 1,085 to 1,237 s each on 4 vCPUs (Intel Xeon).", "r²SCAN relaxation of the glass in our DFT code, 6 runs (116 atoms): 180 to 485 s each on 16 vCPUs (AMD EPYC, Intel Xeon).", "levels of the glass in our DFT code, once with HSE06 and twice with dielectric-dependent PBE0, 6 runs (116 atoms): 208 to 313 s each on 16 vCPUs (AMD EPYC).", "melt and quench of the insulator on the channel with PET-MAD, 10 runs (274 atoms): 1,250 to 1,542 s each on 16 vCPUs (AMD EPYC).", "r²SCAN relaxation of the stack in our DFT code, 10 runs (274 atoms): 437 to 1,394 s each on 16 vCPUs (Intel Xeon)."]}